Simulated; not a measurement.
{"formula": "La2Ru3", "space_group": "Fdd2", "property": "orbital make-up of the electronic states", "method": {"name": "r²SCAN, with Löwdin's projections of the states", "program": "our DFT code", "known_error": "In our tests on 61 crystals, our DFT code and VASP agreed within 0.05 eV on a centre and 1 point on a share nine times in ten, but another choice of orbitals often changes a share by 10 to 60% of itself, and typically moves a centre by 0.1 eV, or by 0.3 for an early metal's d and 0.7 for a metal's p."}, "notes": ["Our DFT code projects the states on free atoms' orbitals, made orthogonal by Löwdin's method, and our own script averages over energy, so counts and shares are approximate.", "A shell's centre is the mean energy of the middle 80% of its filled states, over all its element's atoms, and its marks are the means around their 10% and 90% points. Its count includes its share of the bonds, so a formally empty shell has one too.", "Energies are from the Fermi level, and states are counted down to −12 eV, or −17 for La 5d. A shell may have gaps between its marks, so its centre is a mean and needn't be a level. Weight in a distant band can pull a mark far out, and the centre too.", "Densities of states are of both spins, and are converged to about 5%, except beside narrow peaks and in dips. Those at the Fermi level are averaged over about 0.1 eV, so beside a steep edge they take in its tail.", "The rest of the states lies in shells that aren't named, such as most elements' outer s, or in no orbital, as between the atoms. Most metals' empty p shells aren't projected on, so their neighbours' counts and shares take in part of that weight.", "The d shell of La is wide enough to take in part of the neighbours' states, so its weight in the filled states and at the Fermi level can be too high.", "The f shell of La is empty in the free atom, so its count is mixed in from other states, and its weight in the filled states and at the Fermi level depends much on the projection."], "caution": "The crystal's structure or ground state is in some doubt; see the notes after the results.", "structure": {"cell": {"a": 10.444, "b": 15.145, "c": 5.643}, "sites": [["La", "16b", 0.0842, 0.2045, 0], ["Ru", "8a", 0, 0, 0.268], ["Ru", "16b", 0.094, 0.1288, 0.4605]], "relaxed_in": "r²SCAN", "starting_structure": "a calculated one from the Alexandria database"}, "values": {"filled_shells": {"La 5d": {"electrons_per_atom": 2.1, "centre_eV": -2.23, "lower_mark_eV": -4.0, "upper_mark_eV": -0.6}, "La 4f": {"electrons_per_atom": 0.2, "centre_eV": -1.67, "lower_mark_eV": -3.3, "upper_mark_eV": -0.5}, "Ru 4d": {"electrons_per_atom": 7.2, "centre_eV": -2.49, "lower_mark_eV": -4.3, "upper_mark_eV": -0.8}}, "states_at_the_fermi_level_per_eV_per_atom": 0.44, "mean_states_per_eV_per_atom_in_ranges_from_the_fermi_level": {"−1.5 to 0 eV": 1.02, "−0.3 to 0 eV": 0.59, "0 to 0.3 eV": 0.88, "0 to 1.5 eV": 1.03}, "shares_at_the_fermi_level_percent": {"Ru 4d": 61, "La 5d": 25, "La 4f": 3, "the rest": 11}, "states_at_the_fermi_level_per_eV_per_atom_of_its_element": {"La 5d": 0.27, "La 4f": 0.033, "Ru 4d": 0.45}}, "ground_state": {"method": "r²SCAN", "program": "our DFT code", "energy_above_hull_meV_per_atom": 27, "magnetic_order": "none"}, "notes_on_the_results": {"notes": ["Within 1.5 eV of the Fermi level the density of states, per eV and atom and averaged over about 0.1 eV, is highest (1.45) at the lower end of that range. Within 1.5 eV of the Fermi level it is lowest (0.41) at −0.05 eV.", "The remaining notes are on the crystal's structure and ground state.", "Another structure of this formula, one from Alexandria in space group Cmce, lies 14 meV per atom below the crystal."]}, "run_times": {"this_property": ["Our DFT code, r²SCAN single point with density of states (10 atoms, 8×8×8 k-mesh, 14×14×14 k-mesh for the density of states): 70 s on 16 vCPUs (AMD EPYC)."]}}